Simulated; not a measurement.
{"formula": "V2MoF8", "space_group": "C2/m", "property": "magnetic ground state among collinear orders", "method": {"name": "r²SCAN+U (U = 1 eV on V and 2.7 eV on Mo)", "program": "dft", "known_error": "On oxides and halides with a U in our tests, it told rightly whether a magnet has a net moment or is an antiferromagnet in 158 of 184, missed measured ordered moments by 0.3 μB on average, and gave an order to 10 of 11 that really have none. Its competing phases and elements may have used any of our builds. Put on one zero, their energies agreed within 0.13 meV per atom in nine of ten, but about one magnetic run in fifty ended in another state."}, "notes": ["The moments are spins alone, and a site's is that within a sphere whose radius is about 0.4 of its atom's shortest bond. That holds only a third to three quarters of a 4d or 5d ion's spin."], "caution": "Some of these results are doubtful; see the notes after them.", "values": {"magnetic_order": "antiferromagnetic", "kind_of_order_is_decided_in_this_method": false, "net_moment_μB_per_formula_unit": 0.0, "site_moments_μB": {"V": [1.85, -1.85], "Mo": [1.73, -1.73]}, "list_of_orders": [{"order": "spins opposed in none of the V–V pairs at 3.11 Å, all at 3.17 Å, 2/3 of the Mo–V pairs at 3.81 Å and all of the V–V pairs at 4.19 Å", "energy_meV_per_magnetic_atom": -5.6}, {"order": "spins opposed in all of the V–V pairs at 3.11 Å, none at 3.17 Å, 1/3 of the Mo–V pairs at 3.81 Å and all of the V–V pairs at 4.19 Å", "energy_meV_per_magnetic_atom": -5.3}, {"order": "spins opposed in none of the V–V pairs at 3.11 Å, none at 3.17 Å, 2/3 of the Mo–V pairs at 3.81 Å and none of the V–V pairs at 4.19 Å", "energy_meV_per_magnetic_atom": -4.9}, {"order": "the ground state's order (spins opposed in none of the V–V pairs at 3.11 Å, all at 3.17 Å, all of the Mo–V pairs at 3.81 Å and all of the V–V pairs at 4.19 Å)", "energy_meV_per_magnetic_atom": -4.5}, {"order": "Mo opposed to V (spins opposed in none of the V–V pairs at 3.11 Å, none at 3.17 Å, all of the Mo–V pairs at 3.81 Å and none of the V–V pairs at 4.19 Å)", "energy_meV_per_magnetic_atom": -3.6}, {"order": "parallel spins", "energy_meV_per_magnetic_atom": 0}]}, "structure": {"cell": {"a": 9.659, "b": 6.962, "c": 4.182, "beta": 90.98}, "sites": [["V", "4i", 0.38, 0, 0.7494], ["Mo", "2a", 0, 0, 0], ["F", "4i", 0.18, 0, 0.7447], ["F", "4i", 0.4068, 0, 0.2477], ["F", "8j", 0.1013, 0.2192, 0.243]], "relaxed_in": "r²SCAN+U (U = 1 eV on V and 2.7 eV on Mo)", "starting_structure": "a calculated one from the Alexandria database"}, "ground_state": {"method": "r²SCAN+U", "program": "dft", "energy_above_hull_meV_per_atom": 70}, "notes_on_the_results": {"notes": ["By their coarse meshes of k-points, the list's energies can be several meV off.", "The lowest calculated mixture of competing phases rests on the fitted energy of Mo, with which that metal's compounds are usually off by 0.1 eV for each of its atoms, and seldom by over 0.3. Alloys and other metal-rich compounds of Mo are left out in r²SCAN+U, and one of them might lower the mixture.", "The magnetic order is undecided, since the lowest states are too close to rank with confidence. One of them has a net moment of 2.0 μB per formula unit, and the values are for another. Spins are parallel out to 3.10 Å, and opposed in all of the V–V pairs at 3.15 Å and in all of the Mo–V pairs at 3.81 Å. The spins form alternating (001) layers, 1.1 to 2.1 Å apart. The pairs that F bridges at over 140° are Mo–F–V at 3.81 Å (142°) and 3.83 Å (148°), all opposed; and V–F–V at 4.18 Å (166°), all opposed.", "This is the lowest state found from 15 collinear starts. The list's distances and energies, per V or Mo atom, are from rougher runs with fewer k-points, on the structure relaxed from parallel spins. With the two compared states relaxed and with the full k-points, this state lies 8.0 meV per V or Mo atom below parallel spins. The order that is lowest in the list has no final run to set against this one, so the pattern of the opposed spins is in doubt. The list leaves out further states, from −3.3 up.", "The electrons with a U may settle in several states, and this is the lowest that a search found in this cell.", "The ground state's Fermi level lies less than 0.1 eV above a gap of about 0.9 eV, with 2 electrons between them for every 22 atoms, and about 0.1 eV below a gap of about 2.4 eV, with 2 holes between them for every 22 atoms.", "The crystal comes out as a metal with its U, which suits insulators: a U favours moments, and an order of charges or orbitals that would open a gap can be missed."]}}